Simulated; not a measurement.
{"formula": "Mg2ZrAu3", "space_group": "P4/mmm", "property": "Mössbauer parameters", "of": {"nucleus": "197Au"}, "method": {"name": "r²SCAN", "program": "dft", "known_error": "Those of linear gold(I) were 11 to 38% too small, and those of square-planar gold(III) up to 1.9 mm/s off, most of all where the measured one is near zero. These runs use the DFT code's usual PAW data, as the ground state did."}, "notes": ["The hyperfine field rests on the calculated magnetic order, leaves out its orbital and dipolar parts, which can be as large, and isn't given as a value. It has hardly been tested at this nucleus, and may be several times off.", "Spin–orbit coupling is left out, which can move the gradients at and beside Au. In our tests it moved some heavy elements' by next to nothing, and Bi's in Bi₂Se₃ by over half.", "The gradients are those of the magnetic state, whose order, uneven filling of the orbitals or slight distortion can give a site a gradient or an asymmetry that the structure's symmetry forbids.", "The line was fitted to shifts from −1.47 to +2.45 mm/s, so one outside that range may be further off.", "The remaining notes are on the crystal's structure and ground state.", "r²SCAN can give a metal moments that are too large, or that the real one lacks, and can choose the wrong order."], "caution": "The crystal's structure or ground state is in some doubt; see the notes after the results.", "structure": {"cell": {"a": 3.233, "c": 10.49}, "sites": [["Mg", "2g", 0, 0, 0.3407], ["Zr", "1a", 0, 0, 0], ["Au", "1d", 0.5, 0.5, 0.5], ["Au", "2h", 0.5, 0.5, 0.1798]], "relaxed_in": "r²SCAN", "starting_structure": "a calculated one from the Alexandria database"}, "values": {"sites": {"Au1": {"isomer_shift_mm_per_s": null, "quadrupole_splitting_mm_per_s": -0.54, "Vzz_1e21_V_per_m2": -5.07, "asymmetry": 0, "Vzz_axis": "along c", "contact_hyperfine_field_T": null}, "Au2": {"isomer_shift_mm_per_s": null, "quadrupole_splitting_mm_per_s": -0.32, "Vzz_1e21_V_per_m2": -3.02, "asymmetry": 0, "Vzz_axis": "along c", "contact_hyperfine_field_T": null}}}, "ground_state": {"method": "r²SCAN", "program": "dft", "energy_above_hull_meV_per_atom": 33, "magnetic_order": "antiferromagnetic", "kind_of_order_is_decided_in_this_method": false}, "notes_on_the_results": {"notes": ["The parameters are for atoms at rest. Velocities are for the γ ray of 77.3 keV. The splitting has the sign of eQVzz, for the ground level's tabulated quadrupole moment Q of +547 mb (Stone, IAEA, INDC(NDS)-0833, 2021). A site's number counts its element's sites in the structure's order.", "At Au1 the isomer shift comes out as +4.31 mm/s.", "At Au1 the calculation gives a contact hyperfine field of zero.", "At Au2 the isomer shift comes out as +4.79 mm/s.", "At Au2 the calculation gives a contact hyperfine field of size 26.6 T.", "By Löwdin's projections in the DFT code, Au1's d orbitals hold 9.83 electrons, and dxy + dx²−y² − (dxz + dyz)/2 − dz² is 0.00, with z along the axis of Vzz; Au2's d orbitals hold 9.69 electrons, and dxy + dx²−y² − (dxz + dyz)/2 − dz² is +0.01, with z along the axis of Vzz. These counts move charge from anions to cations, so they compare only between sites with like neighbours, and to about 0.03 electron. A positive imbalance makes Vzz more positive, but uneven p orbitals, which aren't counted, often outweigh it.", "The isomer shift is against a source in Pt, from the density at the nucleus by a straight line that is fitted to the measured shifts of 12 sites. It misses those by nearly a fifth of their range, so the shift isn't given as a value.", "The remaining notes are on the crystal's structure and ground state.", "The magnetic order is undecided, since the lowest states are too close to rank with confidence."]}, "run_times": {"this_property": ["r²SCAN single point with electric field gradients, 3 runs (12 atoms, 800 k-points, spin-polarised): 1.7 to 5.0 min each on 4 vCPUs (Intel Xeon), summing to 11 min.", "r²SCAN search for the lowest filling of the orbitals with electric field gradients (12 atoms, 800 k-points, spin-polarised): 12 min on 4 vCPUs (Intel Xeon).", "r²SCAN single point with electric field gradients on a coarser k-mesh as a check (12 atoms, 484 k-points, spin-polarised): 6.8 min on 4 vCPUs (Intel Xeon).", "r²SCAN single point (12 atoms, 512 k-points, spin-polarised): 29 s on 16 vCPUs (AMD EPYC).", "Together these used 2.1 vCPU-hours."]}}